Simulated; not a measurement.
{"formula": "V2As", "space_group": "Cmce", "property": "magnetic ground state among collinear orders", "method": {"name": "r²SCAN", "program": "dft", "known_error": "On metals of V to Ni other than oxides and halides in our tests, it told rightly whether a magnet has a net moment or is an antiferromagnet in 82 of 96, made strong magnets' net moments 14% too large on average, and gave moments to 13 of 22 that have no magnetic order. Its competing phases and elements may have used any of our builds. Put on one zero, their energies agreed within 0.13 meV per atom in nine of ten, but about one magnetic run in fifty ended in another state."}, "notes": ["The moments are spins alone, and a site's is that within a sphere whose radius is about 0.4 of its atom's shortest bond.", "A label such as V2 counts that element's sites, in the structure's order.", "Plain r²SCAN's moments in the antiferromagnetic metals that we tested were about right where the measured ones are large, but 1 to 2 μB too high where those are about 2 μB or less. Plain r²SCAN also gives moments, small or large, to many metals that have no magnetic order.", "r²SCAN's large moments on V made several metals' volumes over 5% too large in our tests."], "caution": "Some of these results are doubtful; see the notes after them.", "structure": {"cell": {"a": 13.084, "b": 5.173, "c": 5.182}, "sites": [["V", "8d", 0.1689, 0, 0], ["V", "8f", 0, 0.2168, 0.2175], ["As", "8d", 0.36, 0, 0]], "relaxed_in": "r²SCAN", "starting_structure": "a calculated one from the Open Quantum Materials Database"}, "values": {"magnetic_order": "antiferromagnetic", "kind_of_order_is_decided_in_this_method": true, "net_moment_μB_per_formula_unit": 0.0, "site_moments_μB": {"V2": [1.22, -1.22], "V1": [1.5, -1.5]}, "list_of_orders": [{"order": "spins opposed in none of the V2–V2 pairs at 2.58 Å, all of the V1–V2 pairs at 2.81 Å, all of the V1–V1 pairs at 3.38 Å and none at 4.28 Å (0.4 to 1.5 μB on V)", "energy_meV_per_magnetic_atom": -17.0}, {"order": "spins opposed in half of the V1–V1 pairs at 3.38 Å and none at 4.28 Å (1.3 μB on only half of the V)", "energy_meV_per_magnetic_atom": -16.7}, {"order": "spins opposed in half of the V2–V2 pairs at 2.58 Å, half of the V1–V2 pairs at 2.81 Å, half of the V1–V1 pairs at 3.38 Å and all at 4.28 Å (0.2 to 1.4 μB on V)", "energy_meV_per_magnetic_atom": -13.9}, {"order": "spins opposed in all of the V2–V2 pairs at 2.58 Å, half of the V1–V2 pairs at 2.81 Å, all of the V1–V1 pairs at 3.38 Å and all at 4.28 Å (0.6 to 1.6 μB on V)", "energy_meV_per_magnetic_atom": -9.4}, {"order": "parallel spins on V1 with V2 opposed (0.4 to 1.3 μB on V)", "energy_meV_per_magnetic_atom": 0}]}, "ground_state": {"method": "r²SCAN", "program": "dft", "energy_above_hull_meV_per_atom": 0}, "notes_on_the_results": {"notes": ["By their coarse meshes of k-points, the list's energies can be several meV off.", "The crystal's relaxation began in space group I4/mmm with 6 atoms in the primitive cell, and didn't keep that symmetry.", "Spins are opposed in all of the V2–V2 pairs at 2.61 Å and in all of the V1–V2 pairs at 2.72 Å.", "This is the lowest state found from 15 collinear starts. The list's distances and energies, per V, are from rougher runs with fewer k-points, on the structure relaxed from parallel spins. The order that ends lowest has all of V2–V2 at 2.58 Å, half of V1–V2 at 2.81 Å, half of V1–V1 at 3.38 Å and none at 4.28 Å opposed. With the two compared states relaxed and with the full k-points, this state lies 67 meV per V below the state whose large V spins are parallel. The list leaves out further states, from −13.5 up.", "This order ends lower than any in the list, after a relaxation that strains the crystal by up to 1.2% and shifts atoms by up to 0.24 Å."]}}